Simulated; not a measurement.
{"formula": "La4O4Se2S", "space_group": "Amm2", "property": "orbital make-up of the electronic states", "method": {"name": "r²SCAN, with Löwdin's projections of the states", "program": "our DFT code", "known_error": "In our tests on 61 crystals, our DFT code and VASP agreed within 0.05 eV on a centre and 1 point on a share nine times in ten, but another choice of orbitals often changes a share by 10 to 60% of itself, and typically moves a centre by 0.1 eV, or by 0.3 for an early metal's d and 0.7 for a metal's p."}, "notes": ["Our DFT code projects the states on free atoms' orbitals, made orthogonal by Löwdin's method, and our own script averages over energy, so counts and shares are approximate.", "A shell's centre is the mean energy of the middle 80% of its filled states, over all its element's atoms, and its marks are the means around their 10% and 90% points. Its count includes its share of the bonds, so a formally empty shell has one too.", "What a shell has below the lowest energy that is counted, as in the 2s bands of N, O and F, is left out, so its count can be short.", "Energies are from the valence-band top, and states are counted down to −12 eV. A shell may have gaps between its marks, so its centre is a mean and needn't be a level. Weight in a distant band can pull a mark far out, and the centre too.", "The shares of the highest filled and the lowest empty state are means over any states that are degenerate with them. Those within 0.3 eV can differ, since a flatter band nearby can outweigh that state.", "The rest of the states lies in shells that aren't named, such as most elements' outer s, or in no orbital, as between the atoms. Most metals' empty p shells aren't projected on, so their neighbours' counts and shares take in part of that weight.", "The d shell of La is wide enough to take in part of the neighbours' states, so its weight in the filled states can be too high.", "The f shell of La is empty in the free atom, so its count is mixed in from other states, and its weight in the filled states depends much on the projection.", "r²SCAN puts the empty f levels of La too low, so their share of the lowest empty states can be too high.", "These states are calculated without spin–orbit coupling, which would split Se 4p.", "The remaining notes are on the crystal's structure and ground state.", "The gap in r²SCAN is typically 20 to 30% too narrow, by our tests."], "structure": {"cell": {"a": 8.497, "b": 4.082, "c": 13.141}, "sites": [["La", "2a", 0, 0, 0], ["La", "2b", 0.5, 0, 0.0249], ["La", "4c", 0.2326, 0, 0.6913], ["O", "2a", 0, 0, 0.5889], ["O", "2b", 0.5, 0, 0.6232], ["O", "4c", 0.2415, 0, 0.0948], ["Se", "4c", 0.3543, 0, 0.3633], ["S", "2a", 0, 0, 0.3149]], "relaxed_in": "r²SCAN", "starting_structure": "a calculated one, made by putting other elements into a structure from the Materials Project or the Crystallography Open Database and relaxing it with the learned potential PET-OMat"}, "values": {"filled_shells": {"La 5d": {"electrons_per_atom": 1.3, "centre_eV": -2.88, "lower_mark_eV": -4.8, "upper_mark_eV": -1.4}, "La 4f": {"electrons_per_atom": 0.2, "centre_eV": -2.09, "lower_mark_eV": -3.3, "upper_mark_eV": -0.8}, "O 2p": {"electrons_per_atom": 4.7, "centre_eV": -2.65, "lower_mark_eV": -3.4, "upper_mark_eV": -1.7}, "Se 4p": {"electrons_per_atom": 4.3, "centre_eV": -2.08, "lower_mark_eV": -4.0, "upper_mark_eV": -0.5}, "S 3p": {"electrons_per_atom": 4.8, "centre_eV": -1.46, "lower_mark_eV": -3.2, "upper_mark_eV": -0.5}}, "shares_within_0.3_eV_of_the_valence_band_top_percent": {"Se 4p": 47, "S 3p": 36, "La 5d": 6, "O 2p": 4, "La 4f": 3, "the rest": 4}, "shares_within_0.3_eV_of_the_conduction_band_bottom_percent": {"Se 4p": 66, "La 5d": 9, "La 4f": 6, "S 3p": 4, "O 2p": 1, "the rest": 13}, "shares_of_the_highest_filled_state_percent": {"Se 4p": 77, "S 3p": 9, "La 5d": 6, "La 4f": 4, "O 2p": 3, "the rest": 1}, "shares_of_the_lowest_empty_state_percent": {"Se 4p": 65, "La 5d": 10, "La 4f": 5, "S 3p": 2, "O 2p": 1, "the rest": 16}}, "ground_state": {"method": "r²SCAN", "program": "our DFT code", "energy_above_hull_meV_per_atom": 2, "magnetic_order": "none"}, "run_times": {"this_property": ["Our DFT code, r²SCAN single point with density of states (11 atoms, 147 k-points, 1,372-point k-mesh for the density of states): 42 s on 16 vCPUs (AMD EPYC)."]}}